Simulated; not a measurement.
{"formula": "Ti2Pd9Al", "space_group": "P4/mmm", "property": "electric field gradients and quadrupole couplings", "method": {"name": "r²SCAN", "program": "our DFT code", "known_error": "In our tests on 74 crystals, 83 quadrupole couplings of various elements lay typically 10% from the measured ones, and within 25% four times in five, though small ones can be far off."}, "notes": ["The gradients are for atoms at rest. Vzz is the tensor's principal value of largest size. A coupling is the size of eQVzz/h, for the isotope's tabulated quadrupole moment Q (Stone, IAEA, INDC(NDS)-0833, 2021). A site's number counts its element's sites in the structure's order."], "caution": "Some of these results are doubtful; see the notes after them.", "structure": {"cell": {"a": 3.89, "c": 11.635}, "sites": [["Ti", "2g", 0, 0, 0.3287], ["Pd", "1c", 0.5, 0.5, 0], ["Pd", "2e", 0, 0.5, 0.5], ["Pd", "2h", 0.5, 0.5, 0.3334], ["Pd", "4i", 0, 0.5, 0.1672], ["Al", "1a", 0, 0, 0]], "relaxed_in": "r²SCAN", "starting_structure": "a guess, made by putting other elements into a known structure and scaling its cell"}, "values": {"sites": {"Ti": {"Vzz_1e21_V_per_m2": 0.12, "asymmetry": 0.0, "isotope": "49Ti", "quadrupole_coupling_size_MHz": 0.718, "highest_NQR_line_MHz": 0.154}, "Pd1": {"Vzz_1e21_V_per_m2": -6.55, "asymmetry": 0.0, "isotope": "105Pd", "quadrupole_coupling_size_MHz": 105, "highest_NQR_line_MHz": 31.4}, "Pd2": {"Vzz_1e21_V_per_m2": -6.84, "asymmetry": 0.1, "isotope": "105Pd", "quadrupole_coupling_size_MHz": 109, "highest_NQR_line_MHz": 32.7}, "Pd3": {"Vzz_1e21_V_per_m2": -8.39, "asymmetry": 0.0, "isotope": "105Pd", "quadrupole_coupling_size_MHz": 134, "highest_NQR_line_MHz": 40.2}, "Pd4": {"Vzz_1e21_V_per_m2": -8.34, "asymmetry": 0.03, "isotope": "105Pd", "quadrupole_coupling_size_MHz": 133, "highest_NQR_line_MHz": 39.9}, "Al": {"Vzz_1e21_V_per_m2": 0.05, "asymmetry": 0.0, "Vzz_axis": "along c", "isotope": "27Al", "quadrupole_coupling_size_MHz": 0.169, "highest_NQR_line_MHz": 0.051}}}, "ground_state": {"method": "r²SCAN", "program": "our DFT code", "energy_above_hull_meV_per_atom": 1, "magnetic_order": "none"}, "notes_on_the_results": {"notes": ["By Löwdin's projections, Al's p orbital along the axis of Vzz holds 0.71 electrons, and the two across it 0.67 each on average. These counts move charge from anions to cations, so they compare only between sites with like neighbours, and to about 0.03 electron. In our tests an imbalance of under 0.2 electron followed the gradient poorly.", "The gradient at Pd1, Pd2, Pd3 and Pd4 is what is left of large parts that cancel. In our repeats of gradients over 0.3 × 10²¹ V/m² that passed our other checks, our DFT code's and VASP's sizes differed by over a quarter at 3 of 36 sites of Pd and 12 of 55 of Pt.", "At Ti, Pd1, Pd2, Pd3 and Pd4, a coarser mesh of k-points may change the gradient by up to a quarter, or by 0.04 × 10²¹ V/m² where it is small."]}, "run_times": {"this_property": ["Our DFT code, r²SCAN single point with electric field gradients (12 atoms, 1,024 k-points): 18 s on 16 vCPUs (Intel Xeon).", "Our DFT code, r²SCAN single point with electric field gradients (12 atoms, 486 k-points): 24 s on 4 vCPUs (Intel Xeon).", "Our DFT code, r²SCAN single point (12 atoms, 486 k-points): 61 s on 4 vCPUs (Intel Xeon).", "Together these used 10 vCPU-minutes."]}}